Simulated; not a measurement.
{"formula": "Ba3MgTc2O9", "space_group": "P-3m1", "property": "Bader charges", "method": {"name": "r²SCAN, with Bader's analysis of the density", "program": "our DFT code", "known_error": "In our tests on over 100 crystals, our DFT code's and VASP's mean charges of an element differed by 0.01 e in the median, and by about 0.3 e at most, in perchlorates, where our DFT code's match a calculation with all the electrons."}, "notes": ["Sites are numbered by element in the order of the structure's list, and are given only where an element's atoms differ by 0.05 e or more.", "A range is over the atoms of one site, which the magnetic order or its distortion makes unlike.", "A Bader charge is not an oxidation state: in a salt it's usually smaller, and in an alloy it also counts how the atoms share the space.", "Our own script averages the atoms' charges, and gives any maximum of the density on a bond between two like atoms of a non-metal or metalloid to those atoms.", "The remaining notes are on the crystal's structure and ground state.", "r²SCAN can choose the wrong magnetic order, or give one to a crystal that really has none."], "caution": "The crystal's structure or ground state is in some doubt; see the notes after the results.", "structure": {"cell": {"a": 5.701, "c": 6.994}, "sites": [["Ba", "1a", 0, 0, 0], ["Ba", "2d", "1/3", "2/3", 0.3379], ["Mg", "1b", 0, 0, 0.5], ["Tc", "2d", "1/3", "2/3", 0.8312], ["O", "3e", 0.5, 0, 0], ["O", "6i", 0.1732, 0.8268, 0.6762]], "relaxed_in": "r²SCAN", "starting_structure": "a calculated one from the Alexandria database"}, "values": {"mean_charges_e": {"Ba": 1.59, "Mg": 1.77, "Tc": 2.28, "O": -1.23}, "charges_of_unlike_sites_e": {"O1": {"from": -1.22, "to": -1.16}, "O2": -1.25}, "mean_basin_volumes_Å3": {"Ba": 20.7, "Mg": 4.7, "Tc": 9.6, "O": 12.3}}, "ground_state": {"method": "r²SCAN", "program": "our DFT code", "energy_above_hull_meV_per_atom": 0, "magnetic_order": "antiferromagnetic", "kind_of_order_is_decided_in_this_method": false}, "notes_on_the_results": {"notes": ["The remaining notes are on the crystal's structure and ground state.", "The magnetic order is in doubt, since the runs that ranked the orders may have filled the orbitals differently.", "In its magnetic order, a distortion strains the crystal by up to 1.6% and shifts atoms by up to 0.02 Å, which is averaged out in the structure that is given.", "Without a U, the gap in r²SCAN of a compound with moments on an open d shell can be several times too narrow."]}, "run_times": {"this_property": ["Our DFT code, r²SCAN single point with Bader charges (30 atoms, 288 k-points, spin-polarised): 2.1 min on 16 vCPUs (Intel Xeon)."]}}